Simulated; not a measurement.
{"material": "Si₀.₁₂₅Ge₀.₈₇₅/Si₀.₇₈₁₂₅Ge₀.₁₅₆₂₅Sn₀.₀₆₂₅ on Si₀.₂₅Ge₀.₇₅(001)", "family": "junctions of silicon, germanium and tin", "design": {"substrate": "Si0.25Ge0.75", "face": "001", "first": "Si0.125Ge0.875", "second": "Si0.78125Ge0.15625Sn0.0625"}, "junction": "Si₀.₁₂₅Ge₀.₈₇₅/Si₀.₇₈₁₂₅Ge₀.₁₅₆₂₅Sn₀.₀₆₂₅ on Si₀.₂₅Ge₀.₇₅(001)", "substrate": "Si0.25Ge0.75", "face": "001", "method": "VASP. Each layer is strained to the substrate's lattice and relaxed in r²SCAN+rVV10. Its band edges are HSE06's, plus the shift that spin–orbit coupling gives the valence edge in r²SCAN. A superlattice of the two, relaxed in r²SCAN, lines them up. An alloy's conduction edge is the centre of its lowest unfolded valley. Its valence edge comes from the centre of its cell's three top levels, split again by the standard three-band formula, with its parents' calculated splitting under this strain and the cell's own strength of spin–orbit coupling.", "check_against_measurements": {"summary": "Against 19 measured junctions on (001), the barrier for holes missed by 0.10 eV on average, which passed narrowly. Most were measured by only one laboratory each, 17 have pure silicon as one side, and only three differ in tin, by up to 10%. The four barriers for electrons all join silicon to alloys with at most 35% germanium, so those in germanium-rich or tin alloys are unchecked, as are junctions of germanium with its tin alloys, the (110) face and the gaps.", "properties": {"barrier for holes": {"bar": "met", "least_change_taken_as_resolved": "0.2 eV"}, "barrier for electrons": {"bar": "missed, with only four measured junctions against the six needed, though those were 0.05 eV off on average", "least_change_taken_as_resolved": "0.2 eV"}}}, "limits": "The atoms are at rest and the interfaces abrupt. Each layer is taken as coherent and uniform, whether or not it could be grown so. This method's gaps are mostly too small, by up to about 0.3 eV in cubic III–V compounds, 0.5 in cubic II–VI ones and 0.9 in ZnO, so it can close a narrow gap that is really open. Against the centre of the top levels in cells of 256 atoms, in r²SCAN without spin–orbit coupling, an alloy's valence edge was mostly within 0.04 eV, but up to 0.12 too low in alloys of very unlike anions, whose highest, partly localised level lay up to 0.18 above it. The small cell also mixes the valleys, so the conduction edge can lie 0.3 eV above the cell's lowest level, and is then uncertain by about 0.1.", "definition": "A barrier is the step in energy that a carrier meets in passing from the first layer into the second, as the mean of the superlattice's two interfaces. For electrons it is the second layer's conduction edge less the first's, and for holes the first layer's valence edge less the second's.", "barriers_eV": {"HSE06": {"electrons": -0.48, "holes": 0.339}, "HSE06 with spin–orbit coupling": {"electrons": -0.48, "holes": 0.405}}, "alignment_as_calculated": "of type II, with electrons in the second layer and holes in the first, whose edges lie 0.38 eV apart", "first_layer": {"material": "Si0.125Ge0.875", "cell": "one special quasirandom structure of 32 atoms", "unstrained_a_by_Vegards_law_A": 5.623, "mean_strain_in_plane_percent": -0.48, "strain_along_growth_axis_percent": 0.26, "mean_tensile_stress_in_plane_GPa": -0.6, "mean_bond_lengths_A": {"Ge–Ge": 2.439, "Si–Ge": 2.401, "Si–Si": 2.364}, "band_gap_eV": {"HSE06": 0.943, "HSE06 with spin–orbit coupling": 0.856}, "HSE06_valleys_above_conduction_edge_eV": {"L": [0.02, 0.0, 0.01, 0.01], "Δ": [0.04, 0.04, 0.1], "X": [0.21, 0.17, 0.2], "Γ": [0.38]}, "splitting_of_top_two_valence_bands_from_its_parents_under_this_strain_eV": 0.044, "small_cells_own_highest_level_above_the_valence_edge_eV": -0.002, "structure_before_relaxing": {"cell_A": [[7.914, 0.0, 0.0], [0.0, 7.914, 0.0], [0.0, 0.0, 11.297]], "symbols": ["Si", "Si", "Ge", "Ge", "Ge", "Ge", "Ge", "Ge", "Ge", "Ge", "Ge", "Ge", "Ge", "Ge", "Ge", "Ge", "Ge", "Ge", "Ge", "Si", "Ge", "Ge", "Ge", "Si", "Ge", "Ge", "Ge", "Ge", "Ge", "Ge", "Ge", "Ge"], "positions_A": [[0.0, 0.0, 0.706], [1.978, 0.0, 2.118], [1.978, 1.978, 3.53], [0.0, 1.978, 4.942], [0.0, 0.0, 6.355], [1.978, 0.0, 7.767], [1.978, 1.978, 9.179], [0.0, 1.978, 10.591], [0.0, 3.957, 0.706], [1.978, 3.957, 2.118], [1.978, 5.935, 3.53], [0.0, 5.935, 4.942], [0.0, 3.957, 6.355], [1.978, 3.957, 7.767], [1.978, 5.935, 9.179], [0.0, 5.935, 10.591], [3.957, 0.0, 0.706], [5.935, 0.0, 2.118], [5.935, 1.978, 3.53], [3.957, 1.978, 4.942], [3.957, 0.0, 6.355], [5.935, 0.0, 7.767], [5.935, 1.978, 9.179], [3.957, 1.978, 10.591], [3.957, 3.957, 0.706], [5.935, 3.957, 2.118], [5.935, 5.935, 3.53], [3.957, 5.935, 4.942], [3.957, 3.957, 6.355], [5.935, 3.957, 7.767], [5.935, 5.935, 9.179], [3.957, 5.935, 10.591]]}, "structure_after_relaxing": {"cell_A": [[7.914, 0.0, 0.0], [0.0, 7.914, 0.0], [0.0, 0.0, 11.275]], "symbols": ["Si", "Si", "Ge", "Ge", "Ge", "Ge", "Ge", "Ge", "Ge", "Ge", "Ge", "Ge", "Ge", "Ge", "Ge", "Ge", "Ge", "Ge", "Ge", "Si", "Ge", "Ge", "Ge", "Si", "Ge", "Ge", "Ge", "Ge", "Ge", "Ge", "Ge", "Ge"], "positions_A": [[0.026, 0.005, 0.732], [1.961, 0.008, 2.092], [2.002, 1.946, 3.516], [0.004, 1.975, 4.925], [-0.0, 0.006, 6.349], [1.987, 0.01, 7.753], [2.003, 1.975, 9.192], [0.005, 1.947, 10.6], [-0.0, 3.952, 0.712], [1.987, 3.948, 2.114], [1.978, 5.966, 3.487], [0.005, 5.939, 4.927], [0.005, 3.951, 6.343], [1.983, 3.948, 7.758], [1.979, 5.939, 9.161], [0.005, 5.966, 10.6], [3.93, 0.027, 0.705], [5.955, 0.008, 2.092], [5.911, 1.973, 3.54], [3.952, 1.97, 4.919], [3.956, 0.029, 6.319], [5.926, 0.009, 7.752], [5.912, 1.97, 9.197], [3.954, 1.973, 10.578], [3.956, 3.93, 0.681], [5.926, 3.949, 2.115], [5.934, 5.941, 3.512], [3.951, 5.945, 4.92], [3.952, 3.93, 6.312], [5.931, 3.948, 7.758], [5.936, 5.944, 9.167], [3.954, 5.941, 10.576]]}}, "second_layer": {"material": "Si0.78125Ge0.15625Sn0.0625", "cell": "one special quasirandom structure of 32 atoms", "unstrained_a_by_Vegards_law_A": 5.535, "mean_strain_in_plane_percent": 1.1, "strain_along_growth_axis_percent": -1.06, "mean_tensile_stress_in_plane_GPa": 2.0, "mean_bond_lengths_A": {"Ge–Ge": 2.449, "Ge–Sn": 2.573, "Si–Ge": 2.413, "Si–Si": 2.374, "Si–Sn": 2.548}, "band_gap_eV": {"HSE06": 0.803, "HSE06 with spin–orbit coupling": 0.782}, "HSE06_valleys_above_conduction_edge_eV": {"Δ": [0.23, 0.23, 0.0], "X": [0.3, 0.31, 0.1], "L": [0.78, 0.8, 0.8, 0.8], "Γ": [1.94]}, "splitting_of_top_two_valence_bands_from_its_parents_under_this_strain_eV": 0.114, "small_cells_own_highest_level_above_the_valence_edge_eV": -0.039, "structure_before_relaxing": {"cell_A": [[7.914, 0.0, 0.0], [0.0, 7.914, 0.0], [0.0, 0.0, 10.957]], "symbols": ["Ge", "Si", "Si", "Sn", "Si", "Si", "Si", "Ge", "Si", "Ge", "Si", "Si", "Si", "Ge", "Si", "Si", "Si", "Si", "Si", "Si", "Si", "Si", "Sn", "Ge", "Si", "Si", "Si", "Si", "Si", "Si", "Si", "Si"], "positions_A": [[0.0, 0.0, 0.685], [1.978, 0.0, 2.054], [1.978, 1.978, 3.424], [0.0, 1.978, 4.793], [0.0, 0.0, 6.163], [1.978, 0.0, 7.533], [1.978, 1.978, 8.902], [0.0, 1.978, 10.272], [0.0, 3.957, 0.685], [1.978, 3.957, 2.054], [1.978, 5.935, 3.424], [0.0, 5.935, 4.793], [0.0, 3.957, 6.163], [1.978, 3.957, 7.533], [1.978, 5.935, 8.902], [0.0, 5.935, 10.272], [3.957, 0.0, 0.685], [5.935, 0.0, 2.054], [5.935, 1.978, 3.424], [3.957, 1.978, 4.793], [3.957, 0.0, 6.163], [5.935, 0.0, 7.533], [5.935, 1.978, 8.902], [3.957, 1.978, 10.272], [3.957, 3.957, 0.685], [5.935, 3.957, 2.054], [5.935, 5.935, 3.424], [3.957, 5.935, 4.793], [3.957, 3.957, 6.163], [5.935, 3.957, 7.533], [5.935, 5.935, 8.902], [3.957, 5.935, 10.272]]}, "structure_after_relaxing": {"cell_A": [[7.914, 0.0, 0.0], [0.0, 7.914, 0.0], [0.0, 0.0, 10.953]], "symbols": ["Ge", "Si", "Si", "Sn", "Si", "Si", "Si", "Ge", "Si", "Ge", "Si", "Si", "Si", "Ge", "Si", "Si", "Si", "Si", "Si", "Si", "Si", "Si", "Sn", "Ge", "Si", "Si", "Si", "Si", "Si", "Si", "Si", "Si"], "positions_A": [[0.015, -0.042, 0.74], [2.026, -0.041, 2.085], [2.096, 1.959, 3.358], [-0.012, 1.969, 4.794], [0.015, -0.141, 6.231], [1.996, -0.031, 7.553], [1.983, 1.957, 8.886], [0.103, 1.999, 10.344], [-0.004, 3.999, 0.711], [2.0, 4.003, 2.065], [1.985, 5.959, 3.459], [0.014, 5.945, 4.768], [-0.005, 4.096, 6.2], [2.001, 3.984, 7.545], [1.999, 5.955, 8.944], [-0.005, 5.918, 10.253], [3.944, -0.065, 0.709], [5.89, -0.023, 2.057], [5.816, 1.98, 3.324], [3.966, 1.975, 4.789], [3.945, -0.028, 6.133], [5.918, -0.146, 7.453], [5.934, 1.98, 8.841], [3.856, 1.968, 10.363], [3.962, 4.014, 0.682], [5.914, 3.983, 2.034], [5.927, 5.938, 3.431], [3.943, 5.94, 4.769], [3.964, 3.985, 6.104], [5.913, 4.105, 7.443], [5.911, 5.936, 8.914], [3.959, 5.938, 10.268]]}}, "superlattice_before_relaxing": {"cell_A": [[7.914, 0.0, 0.0], [0.0, 7.914, 0.0], [0.0, 0.0, 33.343]], "symbols": ["Si", "Si", "Ge", "Ge", "Ge", "Ge", "Ge", "Ge", "Ge", "Ge", "Ge", "Ge", "Ge", "Ge", "Ge", "Ge", "Ge", "Ge", "Ge", "Si", "Ge", "Ge", "Ge", "Si", "Ge", "Ge", "Ge", "Ge", "Ge", "Ge", "Ge", "Ge", "Si", "Si", "Ge", "Ge", "Ge", "Ge", "Ge", "Ge", "Ge", "Ge", "Ge", "Si", "Ge", "Ge", "Ge", "Ge", "Ge", "Si", "Si", "Sn", "Si", "Si", "Si", "Ge", "Si", "Ge", "Si", "Si", "Si", "Ge", "Si", "Si", "Si", "Si", "Si", "Si", "Si", "Si", "Sn", "Ge", "Si", "Si", "Si", "Si", "Si", "Si", "Si", "Si", "Ge", "Si", "Si", "Sn", "Si", "Ge", "Si", "Si", "Si", "Si", "Si", "Si", "Si", "Si", "Si", "Si"], "positions_A": [[0.026, 0.005, 0.732], [1.961, 0.008, 2.092], [2.002, 1.946, 3.516], [0.004, 1.975, 4.925], [7.914, 0.006, 6.349], [1.987, 0.01, 7.753], [2.003, 1.975, 9.192], [0.005, 1.947, 10.6], [7.914, 3.952, 0.712], [1.987, 3.948, 2.114], [1.978, 5.966, 3.487], [0.005, 5.939, 4.927], [0.005, 3.951, 6.343], [1.983, 3.948, 7.758], [1.979, 5.939, 9.161], [0.005, 5.966, 10.6], [3.93, 0.027, 0.705], [5.955, 0.008, 2.092], [5.911, 1.973, 3.54], [3.952, 1.97, 4.919], [3.956, 0.029, 6.319], [5.926, 0.009, 7.752], [5.912, 1.97, 9.197], [3.954, 1.973, 10.578], [3.956, 3.93, 0.681], [5.926, 3.949, 2.115], [5.934, 5.941, 3.512], [3.951, 5.945, 4.92], [3.952, 3.93, 6.312], [5.931, 3.948, 7.758], [5.936, 5.944, 9.167], [3.954, 5.941, 10.576], [0.026, 0.005, 12.008], [1.961, 0.008, 13.367], [2.002, 1.946, 14.791], [0.004, 1.975, 16.201], [7.914, 3.952, 11.987], [1.987, 3.948, 13.39], [1.978, 5.966, 14.762], [0.005, 5.939, 16.203], [3.93, 0.027, 11.981], [5.955, 0.008, 13.367], [5.911, 1.973, 14.815], [3.952, 1.97, 16.195], [3.956, 3.93, 11.957], [5.926, 3.949, 13.39], [5.934, 5.941, 14.787], [3.951, 5.945, 16.196], [0.015, 7.872, 17.653], [2.026, 7.873, 18.998], [2.096, 1.959, 20.271], [7.902, 1.969, 21.707], [0.015, 7.773, 23.144], [1.996, 7.883, 24.466], [1.983, 1.957, 25.799], [0.103, 1.999, 27.257], [7.91, 3.999, 17.624], [2.0, 4.003, 18.978], [1.985, 5.959, 20.372], [0.014, 5.945, 21.681], [7.909, 4.096, 23.113], [2.001, 3.984, 24.458], [1.999, 5.955, 25.857], [7.909, 5.918, 27.166], [3.944, 7.849, 17.622], [5.89, 7.891, 18.97], [5.816, 1.98, 20.237], [3.966, 1.975, 21.702], [3.945, 7.886, 23.046], [5.918, 7.768, 24.366], [5.934, 1.98, 25.754], [3.856, 1.968, 27.276], [3.962, 4.014, 17.595], [5.914, 3.983, 18.947], [5.927, 5.938, 20.344], [3.943, 5.94, 21.682], [3.964, 3.985, 23.017], [5.913, 4.105, 24.356], [5.911, 5.936, 25.827], [3.959, 5.938, 27.181], [0.015, 7.872, 28.606], [2.026, 7.873, 29.951], [2.096, 1.959, 31.224], [7.902, 1.969, 32.66], [7.91, 3.999, 28.577], [2.0, 4.003, 29.931], [1.985, 5.959, 31.325], [0.014, 5.945, 32.634], [3.944, 7.849, 28.576], [5.89, 7.891, 29.924], [5.816, 1.98, 31.19], [3.966, 1.975, 32.655], [3.962, 4.014, 28.549], [5.914, 3.983, 29.9], [5.927, 5.938, 31.297], [3.943, 5.94, 32.636]]}, "superlattice_after_relaxing": {"cell_A": [[7.914, 0.0, 0.0], [0.0, 7.914, 0.0], [0.0, 0.0, 33.343]], "symbols": ["Si", "Si", "Ge", "Ge", "Ge", "Ge", "Ge", "Ge", "Ge", "Ge", "Ge", "Ge", "Ge", "Ge", "Ge", "Ge", "Ge", "Ge", "Ge", "Si", "Ge", "Ge", "Ge", "Si", "Ge", "Ge", "Ge", "Ge", "Ge", "Ge", "Ge", "Ge", "Si", "Si", "Ge", "Ge", "Ge", "Ge", "Ge", "Ge", "Ge", "Ge", "Ge", "Si", "Ge", "Ge", "Ge", "Ge", "Ge", "Si", "Si", "Sn", "Si", "Si", "Si", "Ge", "Si", "Ge", "Si", "Si", "Si", "Ge", "Si", "Si", "Si", "Si", "Si", "Si", "Si", "Si", "Sn", "Ge", "Si", "Si", "Si", "Si", "Si", "Si", "Si", "Si", "Ge", "Si", "Si", "Sn", "Si", "Ge", "Si", "Si", "Si", "Si", "Si", "Si", "Si", "Si", "Si", "Si"], "positions_A": [[0.017, -0.106, 0.786], [1.984, -0.019, 2.087], [2.005, 1.945, 3.489], [0.008, 1.974, 4.913], [7.916, 0.008, 6.35], [1.983, 0.014, 7.767], [1.999, 1.973, 9.215], [0.006, 1.947, 10.626], [7.91, 4.06, 0.745], [2.006, 3.971, 2.106], [2.008, 5.965, 3.513], [0.008, 5.937, 4.927], [0.007, 3.947, 6.347], [1.98, 3.941, 7.776], [1.978, 5.939, 9.175], [0.006, 5.965, 10.624], [3.941, 0.004, 0.658], [5.932, -0.016, 2.107], [5.91, 1.974, 3.525], [3.95, 1.971, 4.913], [3.956, 0.04, 6.338], [5.931, 0.014, 7.766], [5.916, 1.968, 9.221], [3.952, 1.97, 10.601], [3.961, 3.953, 0.633], [5.908, 3.968, 2.116], [5.907, 5.936, 3.545], [3.95, 5.941, 4.972], [3.951, 3.915, 6.335], [5.935, 3.941, 7.774], [5.937, 5.944, 9.182], [3.952, 5.942, 10.596], [0.029, 0.007, 12.032], [1.955, 0.011, 13.406], [2.002, 1.949, 14.84], [-0.006, 1.998, 16.247], [7.914, 3.948, 12.016], [1.988, 3.943, 13.419], [1.97, 5.962, 14.791], [-0.001, 5.917, 16.244], [3.927, 0.027, 12.012], [5.96, 0.011, 13.39], [5.908, 1.969, 14.847], [3.959, 1.964, 16.25], [3.955, 3.929, 11.979], [5.924, 3.945, 13.418], [5.94, 5.943, 14.806], [3.954, 5.951, 16.206], [-0.003, 7.92, 17.664], [2.033, 7.91, 18.968], [2.1, 1.958, 20.28], [7.9, 1.971, 21.701], [0.019, 7.766, 23.121], [1.995, 7.881, 24.452], [1.984, 1.958, 25.783], [0.105, 2.001, 27.241], [7.889, 3.953, 17.631], [2.009, 3.962, 18.939], [1.994, 5.957, 20.308], [0.023, 5.944, 21.641], [7.912, 4.105, 23.091], [2.0, 3.987, 24.443], [1.999, 5.955, 25.841], [7.909, 5.919, 27.143], [3.958, 7.915, 17.591], [5.879, 7.9, 18.974], [5.807, 1.98, 20.245], [3.965, 1.976, 21.707], [3.941, 7.88, 23.033], [5.919, 7.762, 24.345], [5.935, 1.981, 25.732], [3.856, 1.972, 27.265], [3.979, 3.956, 17.549], [5.901, 3.973, 18.945], [5.918, 5.937, 20.328], [3.933, 5.939, 21.657], [3.96, 3.991, 23.004], [5.916, 4.111, 24.334], [5.912, 5.935, 25.808], [3.961, 5.938, 27.161], [0.016, 7.866, 28.585], [2.025, 7.861, 29.933], [2.092, 1.958, 31.175], [7.913, 1.942, 32.621], [7.91, 4.007, 28.556], [1.992, 4.023, 29.921], [1.979, 5.968, 31.35], [-0.009, 5.973, 32.667], [3.944, 7.843, 28.557], [5.892, 7.889, 29.899], [5.823, 1.979, 31.159], [3.959, 1.975, 32.587], [3.963, 4.023, 28.541], [5.923, 3.99, 29.884], [5.936, 5.946, 31.285], [3.968, 5.941, 32.627]]}, "run_times": ["r²SCAN+rVV10 relaxation of a strained layer in VASP, 2 runs (32 atoms): 922 to 2,482 s each on 16 vCPUs (AMD EPYC, Intel Xeon).", "r²SCAN and HSE06 levels of a strained layer in VASP, 2 runs (32 atoms): 748 to 4,076 s each on 16 vCPUs (AMD EPYC).", "r²SCAN levels of a strained layer, without and with spin–orbit coupling, in VASP, 2 runs (32 atoms): 304 to 1,149 s each on 16 vCPUs (Intel Xeon).", "r²SCAN relaxation of the superlattice in VASP (96 atoms): 897 s on 60 vCPUs (Intel Xeon)."]}